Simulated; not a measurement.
{"formula": "Ag3InGa3", "space_group": "P6_3/mmc", "property": "relaxed structure and formation energy", "method": {"name": "r²SCAN", "program": "dft", "known_error": "On alloys and other crystals with few anions or none in our tests, it missed measured formation enthalpies by 0.05 eV per atom and volumes by 1.5% on average. Its competing phases and elements may have used any of our builds. Put on one zero, their energies agreed within 0.13 meV per atom in nine of ten, but about one magnetic run in fifty ended in another state."}, "notes": ["A learned potential took the relaxation's first steps, and DFT finished it. No distortion of lower symmetry was looked for, except any that an order of spins or orbitals brings, so the crystal may be unstable against one.", "The hull is built from a list of measured and predicted phases of these elements, in the same method. Most of those were relaxed by a learned potential and then loosely by DFT, which in a few left the potential's cell as it was.", "In our tests the cohesive energies of 22 transition metals missed by 0.4 eV per atom on average, and a compound carries its elements' errors in proportion.", "The states at the Fermi level are averaged over about 0.1 eV.", "The formation energy is relative to fcc Ag, tetragonal In and α-Ga.", "Our list of phases has no other structure of this formula, so none was compared."], "values": {"formation_energy_eV_per_atom": 0.083, "energy_above_hull_meV_per_atom": 114, "cohesive_energy_eV_per_atom": 2.71, "band_gap_eV": 0.0, "states_at_fermi_level_per_eV_per_atom": 0.39, "unenhanced_sommerfeld_coefficient_mJ_per_K2_per_mol_of_atoms": 0.92, "density_g_per_cm3": 7.83, "volume_Å3_per_atom": 19.62, "magnetic_order": "none", "dimensions_of_bonding": 3, "is_polar": false, "nearest_neighbours_Å": {"Ag–Ga": 2.68, "Ag–In": 2.93}, "neighbours": {"Ag": "2 Ga at 2.68 Å, 4 Ag (2 at 2.76 and 2 at 2.89 Å) and 3 In (2 at 2.93 and 1 at 3.02 Å)", "In": "9 Ag (6 at 2.93 and 3 at 3.02 Å)", "Ga": "2 Ag at 2.68 Å and 6 Ga (2 at 2.75 and 4 at 2.89 Å)"}, "shortest_distances_of_other_pairs_Å": {"In–Ga": 3.92}, "lowest_mixture_of_other_formulas": [{"formula": "Ag3In", "space_group": "Pmmn", "share_of_atoms": 0.571, "formation_energy_eV_per_atom": -0.054, "structure_is_by_analogy": true}, {"formula": "Ga", "share_of_atoms": 0.429}], "energy_above_that_mixture_meV_per_atom": 114}, "structure": {"cell": {"a": 8.111, "c": 4.82}, "sites": [["Ag", "6h", 0.548, 0.096, 0.25], ["In", "2c", "1/3", "2/3", 0.25], ["Ga", "6h", 0.887, 0.774, 0.25]], "relaxed_in": "r²SCAN", "before_relaxation": {"source": "a calculated one from the Alexandria database", "space_group": "P6_3/mmc", "cell": {"a": 8.156, "c": 4.964}, "sites": [["Ag", "6h", 0.5469, 0.0938, 0.25], ["In", "2c", "1/3", "2/3", 0.25], ["Ga", "6h", 0.8871, 0.7742, 0.25]]}}, "notes_on_the_results": {"notes": ["No lower state came from starting with parallel spins."]}, "run_times": {"relaxation_and_ground_state": ["The learned potential PET-MAD, first guess at the structure, which DFT may not use (14 atoms): 8 s on 4 vCPUs (AMD EPYC).", "r²SCAN single point, 5 runs (14 atoms): from 12 s (200 k-points, light settings) to 40 s (200 k-points, spin-polarised, light settings) on 4 vCPUs (Intel Xeon), summing to 1.9 min.", "r²SCAN relaxation, 2 runs (14 atoms): 21 s (200 k-points, 5 steps) and 29 s (396 k-points, 7 steps) on 16 vCPUs (Intel Xeon).", "r²SCAN single point with band energies (14 atoms, 200 k-points, bands at 88 k-points): 14 s on 16 vCPUs (Intel Xeon).", "Together these used 25 vCPU-minutes."]}}